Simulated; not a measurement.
{"formula": "MgAg4", "space_group": "Immm", "property": "Bader charges", "method": {"name": "r²SCAN, with Bader's analysis of the density", "program": "our DFT code", "known_error": "In our tests on over 100 crystals, our DFT code's and VASP's mean charges of an element differed by 0.01 e in the median, and by about 0.3 e at most, in perchlorates, where our DFT code's match a calculation with all the electrons."}, "notes": ["Sites are numbered by element in the order of the structure's list, and are given only where an element's atoms differ by 0.05 e or more.", "A Bader charge is not an oxidation state: in a salt it's usually smaller, and in an alloy it also counts how the atoms share the space.", "Our own script averages the atoms' charges, and gives any maximum of the density on a bond between two like atoms of a non-metal or metalloid to those atoms.", "Electrons between the atoms, as in an electride, count as an atom's unless the density has a maximum there.", "The remaining notes are on the crystal's structure and ground state.", "Another structure of this formula, one from Alexandria in space group I4/m, lies 22 meV per atom below the crystal."], "values": {"mean_charges_e": {"Mg": 1.55, "Ag": -0.39}, "charges_of_unlike_sites_e": {"Ag1": -0.13, "Ag2": -0.64}, "mean_basin_volumes_Å3": {"Mg": 6.3, "Ag": 20.3}}, "structure": {"cell": {"a": 3.012, "b": 3.951, "c": 14.714}, "sites": [["Mg", "2a", 0, 0, 0], ["Ag", "4i", 0, 0, 0.2002], ["Ag", "4i", 0, 0, 0.4002]], "relaxed_in": "r²SCAN", "starting_structure": "a calculated one from the Alexandria database"}, "ground_state": {"method": "r²SCAN", "program": "our DFT code", "energy_above_hull_meV_per_atom": 23, "magnetic_order": "none"}, "run_times": {"this_property": ["Our DFT code, r²SCAN single point with Bader charges (5 atoms, 1,200 k-points): 39 s on 4 vCPUs (Intel Xeon)."]}}